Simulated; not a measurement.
{"property": "adsorption energy", "adsorbate": "N2O", "adsorbate_name": "nitrous oxide", "adsorbate_formula": "N2O", "surface": "bare Pt(111)", "series": ["Adsorption of oxidants on bare Pt(111), changing the oxidant", "Adsorption of N2O on the close-packed faces of bare metals, changing the metal"], "definition": "The energy of the slab with one adsorbate, less those of the relaxed clean slab and the free adsorbate, so that a negative one means binding. It has no zero-point, thermal or spin–orbit term.", "method": "Plane-wave PAW DFT, with a dipole correction and Gaussian smearing of 0.2 eV, extrapolated to none. r²SCAN+rVV10 relaxed the slabs at a cutoff of 570 eV with a Γ-centred 3×3 mesh. rev-vdW-DF2 and vdW-DF2 each relaxed the lowest structure and its references again, with no search of its own (so a looser form may be lower in it) and with the slab scaled to its own lattice, at 510 eV (570 for vdW-DF2). The free adsorbate is in a box, at Γ with 0.01 eV of smearing. The DFT code's cutoffs are the middle of a smooth edge, and its single points have its search for lower electronic states. The slab's runs have no spin.", "slab": "The slab was cut from the bulk crystal, with 4 atomic layers. The lowest 2 are held at the bulk's places. Its cell has 64 Pt, and one adsorbate on one side, which is 0.94 per nm².", "search": "The learned potential PET-MAD with D3 and another learned potential proposed poses from 208 starts and 24 further moves. DFT took a few steps in 10 trials, and went on to relax 5. The search was for the whole molecule, and didn't look for its reactions, whose products may lie much lower. Starts were put in contact, so a barrier may lie between the gas and a structure here.", "known_errors": "Against 16 measured energies of NH₃ and small organic molecules on Cu, Ag, Au and Pt, r²SCAN+rVV10 failed our check. It missed them by 0.22 eV on average (31% of their mean), always binding too strongly, and changes between like cases by 0.22 eV (42%). The other methods' errors in the energies were 11% in rev-vdW-DF2, 34% in vdW-DF2 and 55% in RPBE (4 cases). Against the RPA on its own structures, on Cu, Ru, Mo and TiN, r²SCAN+rVV10 bound molecules more strongly by 0.42 eV on average (44%, in 38 cases), and atoms and radicals by 0.45 eV (12%, in 17). rev-vdW-DF2 did so by 21% and 13%. In 70 random cases, two searches that were at least as thorough as this one differed by over 0.05 eV in five (by up to 1.2 eV, or about 50%), and in a sixth only one of them found a minimum with the molecule whole. So a lower structure is missed in a few per cent or more. In 25 cases, 1.3 to 2 times the area moved the energy by 0.02 eV on average (1%), and 0.19 at most. On ten metallic faces two more held layers moved CO's and O's energies by 0.06 eV on average (2%), and by 0.13 at most.", "notes": ["The energies here count from the unsheared slab, with the crystal's own stacking."], "adsorption_energy_eV": {"r²SCAN+rVV10": -0.29, "rev-vdW-DF2": -0.19, "vdW-DF2": -0.19}, "agreement": "The 3 functionals agree on the sign. They span 0.10 eV, or 34% of r²SCAN+rVV10's value.", "lower_product_from_another_start": {"about": "So in r²SCAN+rVV10 the whole adsorbate is at best metastable. The barrier to this wasn't calculated and may be high, and other products may lie lower.", "binding": "It is split into N2 (bonded to the surface's Pt) and O (bonded to the surface's Pt). Within the adsorbate 1 N–O bond opened.", "energy_from_the_same_zero_eV": {"r²SCAN+rVV10": -1.66, "rev-vdW-DF2": -1.44, "vdW-DF2": -1.66}}, "in_r²SCAN+rVV10": {"geometry": {"about": "A bond here is a distance within 0.4 Å of the sum of two covalent radii, or 0.3 Å with H.", "binding": "No atom of it is within bonding distance of the surface, and it has no ordinary hydrogen bond.", "pair_that_comes_nearest_to_a_bond_ang": {"adsorbate N to surface Pt": 2.85}, "height_of_its_lowest_N_over_the_outermost_Pt_ang": 2.86, "its_most_changed_bonds_free_and_adsorbed_ang": {"N–N": [[1.126, 1.129]], "N–O": [[1.179, 1.178]]}, "largest_move_in_the_slab_but_for_H_ang": {"Pt": 0.01}, "shortest_distance_to_its_periodic_images_ang": 8.85}, "parts_of_the_energy_eV": {"straining_the_slab": 0.0, "straining_the_adsorbate": 0.0, "joining_the_two_in_those_shapes": -0.29}, "rVV10's_term_within_the_whole_eV": -0.19, "bader_charges_e": {"net_on_the_adsorbate's_atoms": -0.02}, "dipole_of_the_free_adsorbate_debye": 0.12, "work_function_clean_and_covered_eV": [5.82, 5.65], "d_band_centre_of_the_clean_site_from_the_fermi_level_eV": {"Pt": -2.36}, "vibrations": {"about": "Harmonic and unscaled. The slab is fixed. Modes against the surface are rough, and those under 100 cm⁻¹ aren't listed.", "free_per_cm": [2343, 1338, 617, 616], "adsorbed_per_cm": [2310, 1331, 604, 580], "change_of_zero_point_energy_on_adsorption_eV": 0.01}, "other_relaxed_structures": [{"binding": "1 of its N is bonded to 1 Pt of the surface.", "closest_bonds": ["adsorbate N (which had bonds to 1 N) to surface Pt, 2.45 Å"], "energy_from_the_same_zero_eV": -0.29}, {"binding": "1 of its N is bonded to 1 Pt of the surface; its O is bonded to 1 Pt of the surface.", "closest_bonds": ["adsorbate N (which had bonds to 1 N) to surface Pt, 2.05 Å", "adsorbate O (which had bonds to 1 N) to surface Pt, 2.11 Å"], "energy_from_the_same_zero_eV": -0.22}], "structure": {"about": "In Å, from the slab's nearest atom, with z along the outward normal.", "cell_ang": [[11.102, 0.0, 0.0], [-5.551, 9.615, 0.0], [0.0, 0.0, 24.0]], "adsorbate": ["N -0.15 0.01 2.85", "N -1.25 0.01 3.09", "O -2.41 0.00 3.30"], "nearest_atoms_of_the_slab": ["Pt 0.00 0.00 0.00", "Pt -2.79 0.00 -0.01", "Pt -1.40 2.41 -0.01", "Pt -1.40 -2.41 -0.01", "Pt 1.38 2.41 -0.01", "Pt 1.38 -2.41 -0.01", "Pt 2.77 0.00 -0.01", "Pt -4.17 2.41 -0.01", "Pt -4.17 -2.41 -0.01", "Pt -5.56 0.00 -0.01"]}}, "as_the_other_functionals_relaxed_it": {"rev-vdW-DF2": {"lattice_longer_by_percent": 0.7, "distance_from_its_N_to_Pt_ang": 2.88}, "vdW-DF2": {"lattice_longer_by_percent": 4.9, "distance_from_its_O_to_Pt_ang": 3.37}}, "orbital_levels_from_the_vacuum_eV": {"about": "An empty level within 1.2 eV of the vacuum is left out.", "r²SCAN+rVV10": {"free_adsorbate": {"highest_filled": -8.64, "lowest_empty": -1.22}}}, "runs_below": "They are those on the slab with its adsorbate, and any that ran out of memory. The references' had like inputs, and are left out with their warnings. The first steps were stopped after six on purpose, which the DFT code can call a failure.", "run_times": ["relaxations with a learned potential, and not DFT (67 atoms): 18 s on one shared H100.", "search for poses with the learned potential PET-MAD-S 1.6.0 and D3 (67 atoms): 580 s on 16 vCPUs (AMD EPYC).", "r²SCAN+rVV10 first steps from several poses in the DFT code, 3 runs (67 atoms): 1,476 to 1,982 s each on 8 vCPUs (AMD EPYC, Intel Xeon).", "r²SCAN+rVV10 relaxation, 3 runs (67 atoms): 342 to 1,021 s each on 8 vCPUs (AMD EPYC, Intel Xeon).", "r²SCAN+rVV10 forces at displaced structures, for vibrations, in the DFT code, 2 runs (67 atoms): 2,348 to 3,061 s each on 8 vCPUs (AMD EPYC).", "r²SCAN+rVV10 single point, 6 runs (67 atoms): 262 to 1,069 s each on 8 vCPUs (AMD EPYC, Intel Xeon).", "rev-vdW-DF2 relaxation, 2 runs (67 atoms): 293 to 517 s each on 8 vCPUs (Intel Xeon).", "rev-vdW-DF2 single point, 2 runs (67 atoms): 112 to 237 s each on 8 vCPUs (AMD EPYC, Intel Xeon).", "vdW-DF2 relaxation, 2 runs (67 atoms): 513 to 774 s each on 8 vCPUs (Intel Xeon).", "vdW-DF2 single point, 2 runs (67 atoms): 173 to 203 s each on 8 vCPUs (AMD EPYC, Intel Xeon)."]}